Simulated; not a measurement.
{"formula": "HgF", "space_group": "I4/mmm", "property": "relaxed structure and ground state", "method": {"name": "MS2", "program": "VASP 6.6.1", "in_general": "The crystal is relaxed with density functional theory in VASP, a plane-wave PAW code, using MS2, a meta-GGA functional, with spin. DFT starts from a learned potential's guess (PET-MAD or PET-OMat) where that lies near the starting structure, and from the starting structure too where the guess goes far. A few collinear magnetic orders are tried wherever a moment survives, and the relaxation keeps the starting symmetry unless such an order lowers it. All this is at 0 K, for perfectly ordered crystals, without zero-point energy, spin–orbit coupling, a Hubbard U or long-range dispersion forces. VASP gives the energies, forces and stresses, and our own optimiser moves the atoms and the cell, with the stress corrected for the finite cutoff. In our tests, runs on one structure settled in states up to 0.17 eV per atom apart, and volumes were up to 8% too small."}, "values": {"volume_Å3_per_atom": 18.49, "density_g_per_cm3": 9.86, "formation_energy_eV_per_atom": -1.132, "band_gap_eV": 1.68, "least_direct_gap_eV": 2.75, "magnetic_order": "none"}, "structure": {"cell": {"a": 3.68, "c": 10.923}, "sites": [["Hg", "4e", 0, 0, 0.1157], ["F", "4e", 0, 0, 0.3116]], "relaxed_in": "MS2", "starting_structure": "a measured one from the Crystallography Open Database", "before_relaxation": {"space_group": "I4/mmm", "cell": {"a": 3.66, "c": 10.9}, "sites": [["Hg", "4e", 0, 0, 0.111], ["F", "4e", 0, 0, 0.323]]}}, "measured": ["Measured at an unlisted temperature: a = 3.660 Å and c = 10.900 Å (Wyckoff, Crystal Structures, volume 1, 1963; COD 9008977). The relaxed volume is 1.3% larger. In the measured cell, the relaxed fractional coordinates put every atom within 0.13 Å of its measured place. One Hg atom's nearest Hg in the measured crystal lies at 2.42 Å, and in the relaxed one those two lie 2.53 Å apart. Either the calculation or the measurement may be at fault, since published coordinates are often much less sure than the cell."], "notes_on_the_results": {"notes": ["Relaxed HgF: space group I4/mmm, 4 atoms in the primitive cell, 18.49 Å³ per atom, 9.86 g/cm³", "Neighbours: Hg has 5 F (1 at 2.14 and 4 at 2.72 Å) and 1 Hg at 2.53 Å. F has 5 Hg (1 at 2.14 and 4 at 2.72 Å).", "The strongest bonds, judged by their lengths, form separate Hg₂F₂ groups, and the shortest contact between those is Hg–F at 2.72 Å.", "Formation energy: −1.132 eV per atom, from solid Hg (space group R-3m) and F₂ molecules.", "Magnetism: no moments survive from a start with parallel spins.", "Band gap (MS2): 1.68 eV, indirect, from the zone-boundary point k = (0.5, 0.5, 0.5) to the zone-boundary point k = (0, 0, 1). The least direct gap is 2.75 eV, at the zone-boundary point k = (0, 0, 1). Here k is in the reciprocal axes of the conventional cell."]}, "run_times": {"this_calculation": ["VASP, MS2 single point (4 atoms, 75 k-points, spin-polarised, light settings): 28 s on 4 vCPUs (Intel Xeon).", "The learned potential PET-OMat, finite-difference Hessian to precondition DFT's relaxation, 2 runs (4 atoms): 9 to 10 s each on 4 vCPUs.", "VASP, MS2 relaxation, 2 runs (4 atoms): 73 s (75 k-points, 4 steps) and 1.8 min (256 k-points, 3 steps) on 4 vCPUs (Intel Xeon).", "VASP, MS2 single point with band energies (4 atoms, 147 k-points, bands at 100 k-points): 89 s on 4 vCPUs (Intel Xeon).", "Together these used 21 vCPU-minutes."]}}